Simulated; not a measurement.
{"formula": "YbIn2", "space_group": "P6_3/mmc", "property": "optical response and colour of a metal", "method": {"name": "r²SCAN", "program": "dft", "known_error": "In our tests on 21 metals, its reflectance near 633 nm missed the measured one by 4 percentage points in the median, but by 19 to 28 in copper, TiN and AuAl₂, and in an earlier test by 38 in VN."}, "notes": ["The spectrum is that of independent particles, without local fields or spin–orbit coupling. The free electrons' damping isn't calculated, but taken as 0.1 eV. The transitions between bands are smeared by 0.1 eV, and their lifetimes, which would smooth peaks and dips, are left out.", "A reflectance is a flat surface's at normal incidence, and the colour is that of its mirror reflection in daylight. They and ε are means over polarisations. The film is free-standing and has that mean ε, and the sunlight is AM1.5G. The sphere is far smaller than the wavelength, and a value for a range is a mean over photon energy. The dip is the lowest clear local minimum from 390 to 750 nm, and its place is only rough.", "Correlation, which makes the electrons of a narrow f band heavier, is left out, so the real plasma energies are probably lower. r²SCAN misplaces the f levels of Yb, so the transitions from or to them are unreliable.", "The lowest plasmon is taken as the first energy at which ε₁ rises through zero with an ε₂ under 2, or under 5 if that zero is sharp. The strongest peak of energy loss can lie far higher. Over 8 eV ε₁ often grazes zero, so the plasmon can be many eV wide, and another zero could have counted. Its energy hasn't been tested against measurement.", "The remaining notes are on the crystal's structure and ground state.", "r²SCAN binds trivalent Yb too weakly, by about 0.6 eV for each Yb atom beyond its usual error, and divalent YbCl₂ by 0.4, in our tests against measurement. It also puts Yb's filled 4f levels too high, which narrows the gap of a compound of divalent Yb or closes it."], "caution": "The crystal's structure or ground state is in some doubt; see the notes after the results.", "structure": {"cell": {"a": 4.891, "c": 7.58}, "sites": [["Yb", "2b", 0, 0, 0.25], ["In", "4f", "1/3", "2/3", 0.046]], "relaxed_in": "r²SCAN", "starting_structure": "a calculated one from the Materials Project"}, "values": {"unscreened_plasma_energy_of_free_electrons_eV": 2.47, "least_unscreened_plasma_energy_over_polarisations_eV": 1.71, "polarisation_of_plasmon_and_onset": "across c", "lowest_plasmon_eV": 11.7, "interband_onset_eV": null, "reflectance_percent": {"450 nm": 61, "550 nm": 66, "633 nm": 63, "650 nm": 61}, "permittivity_at_633_nm": {"ε1": 21, "ε2": 47}, "dip_in_reflectance": {"wavelength_nm": 420, "reflectance_percent": 60}, "interband_ε2": {"0.5 eV": 34, "0.75 eV": 25, "1 eV": 21, "1.25 eV": 27, "1.5 eV": 18, "2 eV": 50, "3 eV": 18, "5 eV": 4.3}, "colour_CIELAB": {"L*": 85, "a*": -2, "b*": 4, "C*": 4}, "sunlight_absorbed_by_an_opaque_piece_percent": 43, "daylight_through_a_10_nm_film_percent": 11, "width_of_hyperbolic_range_eV": 0.0, "absorption_of_a_small_sphere_in_water_um2_per_um3": {"400 to 700 nm": 9.9, "700 to 1350 nm": 3.4}, "mean_interband_ε2_from_800_to_2500_nm": 25}, "ground_state": {"method": "r²SCAN", "program": "dft", "energy_above_hull_meV_per_atom": 0, "magnetic_order": "none"}, "notes_on_the_results": {"notes": ["The free electrons' plasma energy is 2.47 eV (2.8 across c and 1.7 along c). The plasmon is given for light polarised across c, where the crystal conducts best. That polarisation's ε₁ first rises through zero at 0.41 eV, but with an ε₂ of 53 that is too damped to count as a plasmon. The lowest zero that is sharp, or has little loss, is the plasmon at 11.70 eV.", "Up to 8 eV, the mean ε₂ of the transitions between bands has local peaks of 35 at 0.5 eV, 31 at 1.2 eV and 50 at 2.0 eV. For light polarised across c, the ε₂ of the transitions between bands is already over 1 at 0.3 eV, the lowest energy that is looked at, so no onset is given. A clear window, in which it stays under 1 just above the plasmon, is looked for only where the plasmon lies under 5 eV.", "At 633 nm, depending on the polarisation, it reflects 62% across c and 65% along c, a contrast of 3 points.", "The absorption of a small sphere of it in water has no strong, clear peak between 0.5 and 5 eV, but rises to 102 μm² per μm³ by 5 eV. The sphere's plasmon needs ε₁ near −3.5 and a small ε₂.", "From 0.3 eV, the lowest energy that is looked at, to 0.41 eV, ε₁ is negative for one polarisation and positive for another. But to count as hyperbolic it has to be larger in size than ε₂ in both, and no such range is 0.05 eV wide. Within that stretch it comes nearest at 0.30 eV, where ε is −19 + 63i across c and 17 + 25i along c.", "The remaining notes are on the crystal's structure and ground state.", "Learned potentials relaxed some other structures of this formula and put them higher, and DFT didn't calculate them, so one may still be lower.", "Spin–orbit coupling takes the ground state's density of states at the Fermi level from 0.31 to 1.76 per eV per atom. So large a change may come from a sharp peak, and is then unreliable."]}, "run_times": {"this_property": ["r²SCAN single point with independent-particle optics (6 atoms, 486 k-points, 54 empty bands): 19 min on 4 vCPUs (AMD EPYC)."]}}